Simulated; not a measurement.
{"fragment": "Al(iPr-amd)", "formula": "AlC8H17N2", "abbreviations": {"iPr-amd": "N,N'-diisopropylacetamidinate, C8H17N2"}, "face": "Ni₂Al₃(10-11)", "about": "Part of a network of reactions for the thermal atomic layer deposition of Ni2Al3 on itself. The slab was cut from the crystal at rev-vdW-DF2's lattice (a = 4.023, c = 4.895 Å), and is 8.5 Å thick, with its lowest 56% of atoms held and Al outermost. In rev-vdW-DF2 it had the lowest surface energy of 27 endings of 9 low-index faces that aren't polar, each in its smallest cell, at chemical potentials midway between those of the film's equilibria with its two neighbouring solids. In rev-vdW-DF2's tests of this slab with Cl, CO and an adatom, a finer k-mesh than the energies' moved an energy of adsorption by up to 0.01 eV (0.9%), a wider cell (where the site was the same) by 0.01 eV (0.9%), and more held layers by 0.04 eV (2.9%), where the percentages are of those energies' mean size.", "method": "Plane-wave PAW DFT. rev-vdW-DF2 made the structures and vibrations, from starts that learned potentials proposed, and r²SCAN+rVV10, optB88-vdW and RPBE are single points on those structures. optB88-vdW is close kin to rev-vdW-DF2, so their agreement shows little, and RPBE has no dispersion, so it binds large fragments too weakly. A star marks what is adsorbed. Each fragment is alone in its cell on a clean face, where a film that grows is crowded and rough. Energies are electronic, with no zero-point energy unless they say so. The slab is Al96Ni48, with its lowest 80 atoms held, in a cell of 1.93 nm² by 27.5 Å, with a dipole correction. Its k-mesh is 2×2 shifted for structures and 3×3 for energies, which are extrapolated from a Gaussian smearing of 0.2 eV. Each energy had a search for lower electronic states. rev-vdW-DF2's also tested for a magnet, and the other methods have spin only where it found one. Free molecules and solids were relaxed in rev-vdW-DF2 too, in cells and meshes of their own, and each method has one cutoff for them and the slab. Atoms count as bonded within 1.22 times the sum of their covalent radii plus 0.1 Å, and hollows of different stacking aren't told apart. Wavenumbers are with the slab held still, so by the reduced mass the stretch of a bond to one of its atoms is too low, by up to about half where that atom is much the lighter.", "search": "The learned potential PET-MAD relaxed 112 starts, which were made by docking it at random sites. It then tried 96 changes to the lowest. Another learned potential relaxed 144 more starts. DFT relaxed 4 of the proposed structures.", "known_errors": ["Against 9 binding energies of H, O and small molecules on Ru, Rh and Ir, derived from measurements, the mean absolute error was 0.33 eV (29% of the mean size) in rev-vdW-DF2, 0.49 (43%) in r²SCAN+rVV10, 0.33 (29%) in optB88-vdW and 0.29 (25%) in RPBE. In rev-vdW-DF2, all of them were too strong. RPBE's error is mostly that of NH₃ and two alkanes, which it binds too weakly or not at all. In rev-vdW-DF2, 7 differences between them of over 0.2 eV (0.61 on average) were 25% off, and 100% had the right sign. So rev-vdW-DF2 missed our pass mark (0.2 eV and 25%, with differences under 50% off and 85% right in sign). Trends between faces are barely tested. No measured case had a halogen, a precursor or a large ligand, or was on Mo or a compound.", "In all 26 whole reactions that were checked against tabulated enthalpies (of metal halides, carbonyls and RuO₄), all four methods put the way from the gaseous precursor to the film too far uphill, by a mean 1.6 to 1.9 eV a molecule (47% to 57% of the mean size). Their spread doesn't show this error, and how it's shared among the steps is unknown.", "A random 75 early fragments were searched again, about three times as hard and from another seed. In rev-vdW-DF2 that found a state over 0.1 eV lower (3% of a mean formation energy) in 6 of them, by at most 0.8 eV. The larger ones among them had had about 50 to 65 starts on PET-MAD, where later ones have 112."], "formation_energy_eV": {"reaction": "Al(solid) + 8 CH4(g) + 2 NH3(g) → Al(iPr-amd)* + 10.5 H2(g)", "rev-vdW-DF2": 4.77, "r²SCAN+rVV10": 5.74, "optB88-vdW": 4.44, "RPBE": 8.25, "range": "3.81 eV, 66% of their mean size (1.30 eV without RPBE)", "signs": "agree"}, "in_rev-vdW-DF2": {"bonded": "Al to 3 Al; C to 1 Al; N to 1 Al (×2)", "bonds_to_the_slab_Å": {"Al1–Al(s)": [2.5, 2.95, 2.96], "C6–Al(s)": [2.08], "N7–Al(s)": [2.04], "N18–Al(s)": [2.03]}, "own_bonds_Å": {"Al1–C6": 2.51, "C2–C6": 1.52, "Al1–N7": 1.99, "C6–N7": 1.55, "N7–C8": 1.5, "C8–C10": 1.53, "C8–C14": 1.53, "Al1–N18": 1.99, "C6–N18": 1.55, "N18–C19": 1.5, "C19–C21": 1.52, "C19–C25": 1.54}, "bader_charge_e": -1.69, "bader_charges_e": {"Al1": 0.82, "C2": 0.02, "C6": -0.07, "N7": -1.47, "C8": 0.33, "C10": 0.01, "C14": 0.0, "N18": -1.47, "C19": 0.33, "C21": 0.01, "C25": -0.0}, "work_function_eV": {"clean": 3.88, "with_it": 3.3}, "largest_move_of_a_slab_atom_Å": 0.48, "poses_and_their_eV_above_it_on_the_structures_mesh": [["Al to 3 Al; C to 1 Al; N to 1 Al (×2)", 0.0], ["Al to 3 Al; C to 1 Al; N to 1 Al (×2)", 0.09], ["Al to 4 Al", 0.18]], "structure_Å": "Al1 0.00 0.00 2.15; C2 -3.03 2.06 3.02; H3 -2.81 1.91 4.09; H4 -4.05 1.68 2.83; H5 -3.07 3.14 2.84; C6 -2.07 1.42 2.03; N7 -0.60 1.90 2.14; C8 -0.20 2.73 3.33; H9 -0.81 2.40 4.19; C10 1.27 2.48 3.69; H11 1.93 2.75 2.85; H12 1.45 1.42 3.93; H13 1.56 3.08 4.56; C14 -0.42 4.23 3.13; H15 -0.24 4.77 4.08; H16 0.29 4.63 2.39; H17 -1.44 4.47 2.79; N18 -1.98 -0.12 2.15; C19 -2.60 -0.75 3.37; H20 -3.60 -0.31 3.51; C21 -2.80 -2.25 3.16; H22 -3.48 -2.47 2.33; H23 -1.84 -2.76 2.96; H24 -3.23 -2.70 4.07; C25 -1.77 -0.53 4.64; H26 -0.82 -1.10 4.58; H27 -2.32 -0.90 5.52; H28 -1.52 0.52 4.81; Al(s) 0.75 -0.52 -0.17; Al(s) -2.09 -0.91 0.28; Al(s) 0.09 2.28 0.27; Al(s) -2.73 1.84 0.11"}, "run_times": ["a search for a fragment's poses with the learned potential PET-MAD (172 atoms): 1,423 s on 16 vCPUs (AMD EPYC).", "relaxations with a learned potential, and not DFT (172 atoms): 23 s on one shared H100.", "rev-vdW-DF2 relaxation of a slab, 5 runs (144 to 172 atoms): 128 to 1,431 s each on 16 vCPUs (AMD EPYC, Intel Xeon).", "rev-vdW-DF2 single point on a slab, with a search for lower electronic states, 2 runs (144 atoms): 99 to 707 s each on 16 vCPUs (AMD EPYC, Intel Xeon).", "r²SCAN+rVV10 single point on a slab, with a search for lower electronic states, 2 runs (144 to 172 atoms): 380 to 489 s each on 16 vCPUs (AMD EPYC, Intel Xeon).", "optB88-vdW single point on a slab, with a search for lower electronic states, 2 runs (144 to 172 atoms): 102 to 355 s each on 16 vCPUs (AMD EPYC, Intel Xeon).", "RPBE single point on a slab, with a search for lower electronic states, 2 runs (144 to 172 atoms): 76 to 87 s each on 16 vCPUs (AMD EPYC).", "a run of the DFT code that needed more memory (172 atoms): 374 s on 16 vCPUs (Intel Xeon).", "rev-vdW-DF2 single point on a slab, with a search for lower electronic states (172 atoms): 336 s on 32 vCPUs (AMD EPYC).", "rev-vdW-DF2 force constants of an adsorbate by finite differences in the DFT code, 5 runs (172 atoms): 1,438 to 2,389 s each on 16 vCPUs (AMD EPYC, Intel Xeon)."]}